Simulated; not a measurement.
{"formula": "Ba2VO4", "space_group": "P2_1/c", "property": "Bader charges", "method": {"name": "r²SCAN+U (U = 1 eV on V), with Bader's analysis of the density", "program": "our DFT code", "known_error": "In our tests on over 100 crystals, our DFT code's and VASP's mean charges of an element differed by 0.01 e in the median, and by about 0.3 e at most, in perchlorates, where our DFT code's match a calculation with all the electrons."}, "notes": ["A Bader charge is not an oxidation state: in a salt it's usually smaller, and in an alloy it also counts how the atoms share the space.", "Our own script averages the atoms' charges, and gives any maximum of the density on a bond between two like atoms of a non-metal or metalloid to those atoms.", "The remaining notes are on the crystal's structure and ground state.", "r²SCAN+U can choose the wrong magnetic order, or give one to a crystal that really has none.", "A U can give moments to a compound with one d electron that really has none, as it does the metal SrVO₃, and VO₂, whose ions really pair."], "caution": "The crystal's structure or ground state is in some doubt; see the notes after the results.", "structure": {"cell": {"a": 6.128, "b": 7.69, "c": 11.645, "beta": 117.86}, "sites": [["Ba", "4e", 0.0266, 0.0043, 0.3029], ["Ba", "4e", 0.3154, 0.6564, 0.575], ["V", "4e", 0.3401, 0.2193, 0.5816], ["O", "4e", 0.142, 0.178, 0.1352], ["O", "4e", 0.2468, 0.174, 0.9268], ["O", "4e", 0.2904, 0.5078, 0.0824], ["O", "4e", 0.3357, 0.7405, 0.3313]], "relaxed_in": "r²SCAN+U (U = 1 eV on V)", "starting_structure": "a calculated one from the Materials Project"}, "values": {"mean_charges_e": {"Ba": 1.58, "V": 2.02, "O": -1.3}, "mean_basin_volumes_Å3": {"Ba": 24.1, "V": 8.3, "O": 16.2}}, "ground_state": {"method": "r²SCAN+U", "program": "our DFT code", "energy_above_hull_meV_per_atom": 0, "magnetic_order": "ferromagnetic", "kind_of_order_is_decided_in_this_method": false}, "notes_on_the_results": {"notes": ["The remaining notes are on the crystal's structure and ground state.", "The lowest calculated mixture of competing phases rests on the fitted energy of V, with which that metal's compounds are usually off by 0.1 eV for each of its atoms, and seldom by over 0.3. Alloys and other metal-rich compounds of V are left out in r²SCAN+U, and one of them might lower the mixture.", "The magnetic order is undecided, since the lowest states are too close to rank with confidence.", "The gap depends on the order: in r²SCAN+U and on the same k-points, another state, with opposed spins and no net moment, has a gap that is 0.11 eV wider."]}, "run_times": {"this_property": ["Our DFT code, r²SCAN+U single point with Bader charges (28 atoms, 96 k-points, spin-polarised): 58 s on 16 vCPUs (AMD EPYC)."]}}